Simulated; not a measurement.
{"formula": "MgRhZn4", "space_group": "Pmma", "property": "orbital make-up of the electronic states", "method": {"name": "r²SCAN, with Löwdin's projections of the states", "program": "our DFT code", "known_error": "In our tests on 61 crystals, our DFT code and VASP agreed within 0.05 eV on a centre and 1 point on a share nine times in ten, but another choice of orbitals often changes a share by 10 to 60% of itself, and typically moves a centre by 0.1 eV, or by 0.3 for an early metal's d and 0.7 for a metal's p."}, "notes": ["Our DFT code projects the states on free atoms' orbitals, made orthogonal by Löwdin's method, and our own script averages over energy, so counts and shares are approximate.", "A shell's centre is the mean energy of the middle 80% of its filled states, over all its element's atoms, and its marks are the means around their 10% and 90% points. Its count includes its share of the bonds, so a formally empty shell has one too.", "In our tests against measurement (in arXiv:1505.05245 and arXiv:2007.11150), r²SCAN put the d states of Zn and Cd 1.6 to 3.2 eV too high.", "Energies are from the Fermi level, and states are counted down to −12 eV, or −17 for Zn 3d. A shell may have gaps between its marks, so its centre is a mean and needn't be a level. Weight in a distant band can pull a mark far out, and the centre too.", "Densities of states are of both spins, and are converged to about 5%, except beside narrow peaks and in dips. Those at the Fermi level are averaged over about 0.1 eV, so beside a steep edge they take in its tail."], "caution": "Some of these results are doubtful; see the notes after them.", "values": {"filled_shells": {"Rh 4d": {"electrons_per_atom": 8.9, "centre_eV": -2.39, "lower_mark_eV": -4.7, "upper_mark_eV": -0.9}, "Zn 3d": {"electrons_per_atom": 10.0, "centre_eV": -7.48, "lower_mark_eV": -8.0, "upper_mark_eV": -7.0}}, "states_at_the_fermi_level_per_eV_per_atom": 0.3, "mean_states_per_eV_per_atom_in_ranges_from_the_fermi_level": {"−1.5 to 0 eV": 0.45, "−0.3 to 0 eV": 0.31, "0 to 0.3 eV": 0.3, "0 to 1.5 eV": 0.31}, "shares_at_the_fermi_level_percent": {"Rh 4d": 21, "Zn 3d": 2, "the rest": 77}, "states_at_the_fermi_level_per_eV_per_atom_of_its_element": {"Rh 4d": 0.39, "Zn 3d": 0.007}}, "structure": {"cell": {"a": 8.582, "b": 2.922, "c": 7.261}, "sites": [["Mg", "2e", 0.25, 0, 0.4503], ["Rh", "2e", 0.25, 0, 0.8209], ["Zn", "2a", 0, 0, 0], ["Zn", "2f", 0.25, 0.5, 0.117], ["Zn", "4j", 0.0295, 0.5, 0.6801]], "relaxed_in": "r²SCAN", "starting_structure": "a calculated one from the Alexandria database"}, "ground_state": {"method": "r²SCAN", "program": "our DFT code", "energy_above_hull_meV_per_atom": 117, "magnetic_order": "none"}, "notes_on_the_results": {"notes": ["Within 1.5 eV of the Fermi level the density of states, per eV and atom and averaged over about 0.1 eV, is highest (0.83) at −1.00 eV. It stays above half of that from −1.28 to −0.73 eV. Within 1.5 eV of the Fermi level it is lowest (0.27) at the upper end of that range.", "The rest of the states lies in shells that aren't named, such as most elements' outer s, or in no orbital, as between the atoms. At the Fermi level it is so large that the named shells are a poor description. Most metals' empty p shells aren't projected on, so their neighbours' counts and shares take in part of that weight."]}, "run_times": {"this_property": ["Our DFT code, r²SCAN single point with density of states (12 atoms, 240 k-points, 1,584-point k-mesh for the density of states): 15 s on 16 vCPUs (AMD EPYC)."]}}